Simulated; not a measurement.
{"fragment": "chd", "formula": "C6H8", "abbreviations": {"chd": "1,3-cyclohexadiene, C6H8"}, "face": "Ru(0001)", "about": "Part of a network of reactions for the thermal atomic layer deposition of Ru on itself. The slab was cut from the crystal at rev-vdW-DF2's lattice (a = 2.711, c = 4.276 Å), and is 6.4 Å thick, with its lowest 50% of atoms held. In rev-vdW-DF2's tests of this slab with Cl, CO and an adatom, a finer k-mesh than the energies' moved an energy of adsorption by up to 0.01 eV (0.5%), a wider cell (where the site was the same) by 0.01 eV (0.6%), and more held layers by 0.07 eV (3.3%), where the percentages are of those energies' mean size.", "method": "Plane-wave PAW DFT. rev-vdW-DF2 made the structures and vibrations, from starts that learned potentials proposed, and r²SCAN+rVV10, optB88-vdW and RPBE are single points on those structures. optB88-vdW is close kin to rev-vdW-DF2, so their agreement shows little, and RPBE has no dispersion, so it binds large fragments too weakly. A star marks what is adsorbed. Each fragment is alone in its cell on a clean face, where a film that grows is crowded and rough. Energies are electronic, with no zero-point energy unless they say so. The slab is Ru64, with its lowest 32 atoms held, in a cell of 1.02 nm² by 22.5 Å, with a dipole correction. Its k-mesh is 2×2 shifted for structures and 3×3 shifted for energies, which are extrapolated from a Gaussian smearing of 0.2 eV. Each energy had a search for lower electronic states. rev-vdW-DF2's also tested for a magnet, and the other methods have spin only where it found one. Free molecules and solids were relaxed in rev-vdW-DF2 too, in cells and meshes of their own, and each method has one cutoff for them and the slab. Atoms count as bonded within 1.22 times the sum of their covalent radii plus 0.1 Å, and hollows of different stacking aren't told apart. Wavenumbers are with the slab held still, so by the reduced mass the stretch of a bond to one of its atoms is too low, by up to about half where that atom is much the lighter.", "search": "The learned potential PET-MAD relaxed 64 starts, which were made by docking it at random sites. It then tried 32 changes to the lowest. Another learned potential relaxed 96 more starts. DFT relaxed 3 of the proposed structures.", "known_errors": ["Against 9 binding energies of H, O and small molecules on Ru, Rh and Ir, derived from measurements, the mean absolute error was 0.33 eV (29% of the mean size) in rev-vdW-DF2, 0.49 (43%) in r²SCAN+rVV10, 0.33 (29%) in optB88-vdW and 0.29 (25%) in RPBE. In rev-vdW-DF2, all of them were too strong. RPBE's error is mostly that of NH₃ and two alkanes, which it binds too weakly or not at all. In rev-vdW-DF2, 7 differences between them of over 0.2 eV (0.61 on average) were 25% off, and 100% had the right sign. So rev-vdW-DF2 missed our pass mark (0.2 eV and 25%, with differences under 50% off and 85% right in sign). Trends between faces are barely tested. No measured case had a halogen, a precursor or a large ligand, or was on Mo or a compound.", "A random 75 early fragments were searched again, about three times as hard and from another seed. In rev-vdW-DF2 that found a state over 0.1 eV lower (3% of a mean formation energy) in 6 of them, by at most 0.8 eV. The larger ones among them had had about 50 to 65 starts on PET-MAD, where later ones have 112."], "first_starts_that_became_something_else_on_PET-MAD": {"cyclo[CCHCH2CH2CHCH]* + H*": 5, "cyclo[CCH2CH2CHCHCH]* + H*": 4, "cyclo[CH(CH)CH2CH2CHCH]*": 3}, "adsorption_energy_eV": {"reaction": "chd(g) → chd*", "rev-vdW-DF2": -2.48, "r²SCAN+rVV10": -2.89, "optB88-vdW": -2.29, "RPBE": -0.72, "range": "2.17 eV, 104% of their mean size (0.60 eV without RPBE)", "signs": "agree"}, "formation_energy_eV": {"reaction": "6 CH4(g) → chd* + 8 H2(g)", "rev-vdW-DF2": 4.07, "r²SCAN+rVV10": 4.51, "optB88-vdW": 4.22, "RPBE": 6.54, "range": "2.47 eV, 51% of their mean size (0.44 eV without RPBE)", "signs": "agree"}, "desorption": {"about": "Whole, by detailed balance with an ideal gas, assuming that every collision sticks with no barrier, on 15 sites a nm². It may react sooner. The adsorbate's atoms vibrate harmonically on a rigid slab, with imaginary modes and those under 50 cm⁻¹ raised to that, which understates the entropy of what is loosely bound.", "°C": [200, 300, 400], "rev-vdW-DF2_zero_point_change_on_adsorbing_eV": -0.04, "free_energy_of_adsorption_at_10_Pa_eV": {"rev-vdW-DF2": [-1.16, -0.88, -0.6], "r²SCAN+rVV10": [-1.57, -1.29, -1.01], "optB88-vdW": [-0.97, -0.69, -0.41], "RPBE": [0.6, 0.88, 1.16]}, "log10_rate_constant_per_s": {"rev-vdW-DF2": [-8.4, -3.8, -0.6], "r²SCAN+rVV10": [-12.8, -7.4, -3.7], "optB88-vdW": [-6.4, -2.1, 0.8], "RPBE": [10.3, 11.6, 12.6], "range": [23.1, 19.0, 16.3], "range_without_RPBE": [6.4, 5.3, 4.5]}}, "in_rev-vdW-DF2": {"bonded": "C to 1 Ru (×3); C to 2 Ru; H to 1 Ru", "bonds_to_the_slab_Å": {"C1–Ru(s)": [2.16], "C3–Ru(s)": [2.46, 2.46], "C5–Ru(s)": [2.17], "H11–Ru(s)": [1.87], "C13–Ru(s)": [2.28]}, "own_bonds_Å": {"C1–C3": 1.45, "C3–C5": 1.44, "C5–C7": 1.51, "C7–C10": 1.53, "C10–H11": 1.16, "C1–C13": 1.43, "C10–C13": 1.52}, "bader_charge_e": -0.3, "bader_charges_e": {"C1": -0.11, "C3": -0.16, "C5": -0.11, "C7": 0.06, "C10": 0.0, "C13": -0.13}, "work_function_eV": {"clean": 5.3, "with_it": 4.21}, "d_band_centre_of_the_bonded_atoms_when_clean_eV": -1.46, "largest_move_of_a_slab_atom_Å": 0.13, "wavenumbers_cm-1": "77 87 105 205 248 276 388 417 507 523 564 697 775 780 815 836 857 891 929 973 987 1043 1077 1095 1127 1185 1229 1270 1307 1347 1362 1384 1416 1532 2280 2767 2870 2918 2948 3009 3019 3047", "poses_and_their_eV_above_it_on_the_structures_mesh": [["C to 1 Ru (×3); C to 2 Ru; H to 1 Ru", 0.0], ["C to 2 Ru; C to 1 Ru (×3); H to 1 Ru", 0.09], ["C to 1 Ru (×4)", 0.17]], "structure_Å": "C1 0.00 0.00 2.20; H2 -0.99 -0.33 2.53; C3 0.24 1.42 2.02; H4 -0.64 2.10 2.15; C5 1.55 1.97 2.24; H6 1.57 3.03 2.54; C7 2.51 1.09 3.02; H8 2.21 1.13 4.09; H9 3.54 1.49 2.96; C10 2.49 -0.37 2.57; H11 3.37 -0.54 1.84; H12 2.89 -1.02 3.37; C13 1.12 -0.90 2.20; H14 0.91 -1.92 2.52; Ru(s) 0.31 -0.47 0.11; Ru(s) -1.09 1.95 0.01; Ru(s) 1.64 1.96 0.07; Ru(s) 3.02 -0.43 0.00"}, "run_times": ["a search for a fragment's poses with the learned potential PET-MAD (78 atoms): 195 s on 16 vCPUs (AMD EPYC).", "relaxations with a learned potential, and not DFT (78 atoms): 12 s on one shared H100.", "rev-vdW-DF2 relaxation of a slab, 4 runs (64 to 78 atoms): 29 to 93 s each on 16 vCPUs (AMD EPYC).", "rev-vdW-DF2 single point on a slab, with a search for lower electronic states, 3 runs (64 to 78 atoms): 16 to 310 s each on 16 vCPUs (AMD EPYC).", "r²SCAN+rVV10 single point on a slab, with a search for lower electronic states, 2 runs (64 to 78 atoms): 116 to 130 s each on 16 vCPUs (AMD EPYC).", "optB88-vdW single point on a slab, with a search for lower electronic states, 2 runs (64 to 78 atoms): 32 to 46 s each on 16 vCPUs (AMD EPYC).", "RPBE single point on a slab, with a search for lower electronic states, 2 runs (64 to 78 atoms): 24 to 42 s each on 16 vCPUs (AMD EPYC).", "rev-vdW-DF2 force constants of an adsorbate by finite differences in the DFT code, 3 runs (78 atoms): 268 to 465 s each on 16 vCPUs (AMD EPYC)."]}